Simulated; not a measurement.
{"material": "amorphous C₃₁N₂₈Si₂₄H₁₇ at 2.571 g/cm³", "nominal_atomic_percent": {"C": 31.0, "H": 17.0, "N": 28.0, "Si": 24.0}, "how_its_cells_were_made": "Learned potentials (NEPs) cooled 6 melts of about 113 atoms (starting temperature 4000 K) at 8.8 K/ps, at the stated density. Of several coolings of each, the amorphous one of lowest energy was annealed by the learned potential PET-MAD. The amorphous ones were 6 from NEP89. VASP, in r²SCAN+rVV10 without spin, then relaxed each glass's atoms at 0 K. Springs hindered gas molecules from forming while it was hot. The density is an input. So fast a quench leaves far more dangling bonds than a real film has, and the composition may really crystallise or unmix.", "cells": 6, "density": {"method": "It's an input.", "g_per_cm3": 2.57}, "pressure": {"method": "The static pressure at that density, in r²SCAN+rVV10 by our DFT code.", "known_error": "It was within 1.5 GPa of VASP's in 19 films. It depends on the quench, and isn't a prediction of a deposited film's stress.", "gpa": 1.2}, "thermal_conductivity": {"method": "Calculated by the harmonic theory of Allen and Feldman, in r²SCAN+rVV10 without spin, by our plane-wave PAW DFT code. That relaxed each cell's atoms again at its volume, to 0.003 eV/Å, and found its force constants by perturbation theory, at 500 eV and the k-point (¼, ¼, ¼). They were interpolated to 4×4×4 wavevectors. The long-ranged forces of the Born charges are left out in every cell, where the filled and empty levels at that k-point, which may be a defect's, lie within 0.5 eV, and the levels there are smeared by 0.05 eV. A mode's diffusivity sums its couplings to the others by the heat flux, and we gave that sum's delta function a Gaussian's standard deviation of 2 to 2.1 meV, which is four spacings of the lower half of the modes. The modes have Bose–Einstein statistics, and the structure is frozen at every temperature. Anharmonicity, the long free paths of sound waves, any electrons' heat and a film's interfaces are left out.", "known_error": "It failed its check, and can read far too low. For 17 films of silicon nitride, silicon and carbon at room temperature, it gave a median 0.7 of the measured value, and 0.4 to 1.0 for eight in ten. It told them apart no better than one constant does. Hydrogenated silicon came out at a third of the measured value, and a bulk diamond-like carbon at under a tenth. Three carbon films read 0.8 to 1.5 at room temperature, and 0.4 to 0.9 at 100 K.", "numerical_tests": "In tests on ten networks' cells, more k-points moved the value at 300 K by 1% or less, and the Born charges' forces by up to 3%. Twice the atoms raised silicon's by 11%. VASP's force constants, with our own sum, agreed within about 1% in one cell.", "cautions": ["Some of these results are doubtful; see the notes after them."], "at_300_k_w_per_m_k": 1.17, "its_standard_error_over_the_cells": 0.02, "by_cell_at_300_k_w_per_m_k": {"1": 1.1, "2": 1.19, "3": 1.13, "4": 1.2, "5": 1.25, "6": 1.13}, "thermal_diffusivity_at_300_k_mm2_per_s": 0.579, "by_temperature_w_per_m_k": {"100 K": 0.436, "150 K": 0.704, "200 K": 0.908, "250 K": 1.06, "300 K": 1.17, "400 K": 1.31, "500 K": 1.39, "600 K": 1.45}, "notes_on_the_results": {"cautions": ["In every cell, halving or doubling the Gaussian changes the value at 100 K by 14 to 17%."]}}, "minimum_thermal_conductivity": {"method": "Cahill and Pohl's formula, for comparison, with the speeds of sound from Voigt's averages of VASP's r²SCAN+rVV10 elastic constants. For those a learned potential proposed how the ions follow a strain.", "known_error": "For 17 films, the value at 300 K was a median 0.75 of the measured one, and 0.55 to 1.5 for eight in ten. It told them apart no better than one constant does.", "longitudinal_and_transverse_speeds_km_per_s": [9.79, 5.63], "at_300_k_w_per_m_k": 1.7, "at_high_temperature_w_per_m_k": 2.6}, "thermodynamics": {"method": "Our harmonic sums over the same r²SCAN+rVV10 modes of our DFT code, at constant volume.", "known_error": "They weren't checked against measurements. They leave out anharmonicity, expansion, the glass transition and the configurational entropy.", "heat_capacity_j_per_g_k": {"100 K": 0.18, "150 K": 0.345, "200 K": 0.506, "250 K": 0.654, "300 K": 0.785, "400 K": 0.996, "500 K": 1.15, "600 K": 1.26}, "vibrational_entropy_at_300_k_j_per_k_and_mole_of_atoms": 8.27, "zero_point_energy_mev_per_atom": 156.0}, "vibrations": {"method": "Our sums over the same harmonic r²SCAN+rVV10 modes and Allen–Feldman diffusivities of our DFT code, with the cells pooled. A participation ratio is 1 where all atoms share a mode's energy equally.", "known_error": "They weren't checked against measurements. In four cells of various glasses, VASP's wavenumbers agreed within about 5 cm⁻¹ (root mean square). So small a cell describes the lowest band poorly, and overstates a localised mode's participation ratio.", "columns": ["per cent of the modes", "their mean diffusivity in mm²/s", "per cent of the conductivity at 300 K", "their mean participation ratio at Γ"], "by_wavenumber_per_cm": {"0 to 200": [6.5, 1.186, 27.9, 0.36], "200 to 400": [19.3, 0.714, 43.8, 0.41], "400 to 600": [16.6, 0.483, 19.7, 0.38], "600 to 800": [14.8, 0.236, 5.9, 0.29], "800 to 1000": [17.5, 0.135, 2.3, 0.2], "1000 to 1200": [8.6, 0.058, 0.3, 0.1], "1200 to 1400": [5.8, 0.023, 0.0, 0.06], "1400 to 1600": [4.5, 0.015, 0.0, 0.05], "1600 to 1800": [0.5, 0.001, 0.0, 0.03], "1800 to 2000": [0.1, 0.0, 0.0, 0.02], "2000 to 2200": [0.1, 0.001, 0.0, 0.02], "2200 to 2400": [0.1, 0.001, 0.0, 0.02], "2800 to 3000": [0.9, 0.001, 0.0, 0.01], "3000 to 3200": [2.9, 0.001, 0.0, 0.01], "3200 to 3400": [1.1, 0.0, 0.0, 0.01], "3400 to 3600": [0.7, 0.0, 0.0, 0.01]}}, "run_times": ["r²SCAN+rVV10 relaxation, perturbation theory and Allen–Feldman sums in our DFT code, 6 runs (112 to 116 atoms): 477 to 921 s each on 16 vCPUs (AMD EPYC, Intel Xeon)."]}